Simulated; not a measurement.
{"formula": "Ti6Al2Ge", "space_group": "P-62m", "property": "magnetic ground state among collinear orders", "method": {"name": "r²SCAN", "program": "dft", "known_error": "On metals with no moment on V to Ni or in an f shell in our tests, it told rightly whether a magnet has a net moment or is an antiferromagnet in 4 of 7, gave moments to 7 of 18 that have no magnetic order, and made weak magnets' moments several times too large. Its competing phases and elements may have used any of our builds. Put on one zero, their energies agreed within 0.13 meV per atom in nine of ten, but about one magnetic run in fifty ended in another state."}, "notes": ["The moments are spins alone, and a site's is that within a sphere whose radius is about 0.4 of its atom's shortest bond.", "A label such as Ti2 counts that element's sites, in the structure's order.", "r²SCAN can give a metal moments that are too large, or that the real one lacks, and can choose the wrong order."], "caution": "Some of these results are doubtful; see the notes after them.", "values": {"magnetic_order": "antiferromagnetic", "kind_of_order_is_decided_in_this_method": true, "net_moment_μB_per_formula_unit": 0.0, "site_moments_μB": {"Ti2": [0.69, -0.69, 0.06, -0.06]}, "list_of_orders": [{"order": "the ground state's order (spins opposed in all of the Ti2–Ti2 pairs at 3.26 Å and all at 3.90 Å)", "energy_meV_per_magnetic_atom": -15.6}, {"order": "spins opposed in all of the Ti2–Ti2 pairs at 3.26 Å and none at 3.90 Å (0.2 μB on Ti)", "energy_meV_per_magnetic_atom": -1.0}, {"order": "no moments", "energy_meV_per_magnetic_atom": 0}]}, "structure": {"cell": {"a": 7.289, "c": 3.28}, "sites": [["Ti", "3f", 0.2698, 0, 0], ["Ti", "3g", 0.6094, 0, 0.5], ["Al", "2c", "1/3", "2/3", 0], ["Ge", "1b", 0, 0, 0.5]], "relaxed_in": "r²SCAN", "starting_structure": "a calculated one from the Alexandria database"}, "ground_state": {"method": "r²SCAN", "program": "dft", "energy_above_hull_meV_per_atom": 51}, "notes_on_the_results": {"notes": ["By their coarse meshes of k-points, the list's energies can be several meV off.", "Spins are opposed in all of the Ti2–Ti2 pairs at 3.28 Å and in all at 3.90 Å.", "This is the lowest state found from nine collinear starts. The list's distances and energies, per magnetic atom, are from rougher runs with fewer k-points, on the structure relaxed from parallel spins. With the two compared states relaxed and with the full k-points, this state lies 19.1 meV per magnetic atom below the state without moments. The atoms that count as magnetic here are 1/3 of the Ti.", "In its magnetic order, a distortion strains the crystal by up to 0.3%, which is averaged out in the structure that is given."]}}